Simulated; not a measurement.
{"formula": "ErCuS2", "space_group": "Pnma", "property": "point defect", "of": {"defect": "Cl on S's site", "site": ["S", "4c", 0.2956, 0.25, 0.2595]}, "method": {"name": "HSE06 supercell at one k-point, with the atoms held where r²SCAN left them after a search in PBEsol, and corrected for its size", "program": "VASP 6.6.1, with our DFT code for the band gap and the permittivities, and pydefect 0.10.1 for the correction"}, "notes": ["Only the nearest neighbours are listed, so longer bonds may be left out.", "The remaining notes are on the crystal's structure and ground state.", "Er is calculated as trivalent, with its 4f electrons held in the core, so their moment and levels are left out. Its PAW file is pslibrary's, regenerated with an added f projector that was set by agreement with VASP.", "r²SCAN puts Cu's and Ag's filled d levels too high, so such a compound's gap is typically 0.6 to 1.1 eV too narrow, and can close."], "caution": "Some of these results are doubtful; see the notes after them.", "structure": {"cell": {"a": 13.278, "b": 3.911, "c": 6.214}, "sites": [["Er", "4c", 0.1341, 0.25, 0.0003], ["Cu", "4c", 0.4556, 0.25, 0.1215], ["S", "4c", 0.2956, 0.25, 0.2595], ["S", "4c", 0.4603, 0.25, 0.744]], "relaxed_in": "r²SCAN", "starting_structure": "a measured one from the Crystallography Open Database"}, "values": {"host_band_gap_eV": 2.66, "stable_charges": [1, -1], "further_charges_may_be_stable": true, "transition_levels": [{"charges": "+1/-1", "above_valence_band_eV": 2.58, "below_conduction_band_eV": 0.07}]}, "ground_state": {"method": "r²SCAN", "program": "our DFT code", "energy_above_hull_meV_per_atom": 0, "magnetic_order_without_4f_moments": "none"}, "notes_on_the_results": {"notes": ["Charges from +1 to −3 were calculated, in a supercell of 64 atoms whose images lie 10.0 Å apart. There, at one mean-value k-point, away from Γ, VASP relaxed 20 defect structures with PBEsol, and then, with r²SCAN, the best at each charge that the defect held. A relaxation stops, often at its first step in the second functional, once it is predicted to gain under 4 meV more in the first or 8 meV in the second, and that gain is counted. One that runs out of steps may have up to 50 meV left. The size correction (after Kumagai and Oba) uses a static permittivity of 13.3 to 16.1 by axis. Of two sites it is on the one that is lowest at a charge of +1, by 0.40 eV in PBEsol. Its other charges were started only there, and on another site its levels may differ.", "VASP then ran HSE06 on three of the defect's structures and on the perfect cell, with the atoms held. Those are the states that were stable in r²SCAN or might become so, and the hybrid hasn't tested any other charge. The valence-band top is the perfect cell's highest level, moved by r²SCAN's step from its k-point to the true top, and the gap of 2.7 eV is HSE06's by our DFT code. The 4f electrons of Er are held in the core, so any band edge, level or trapping that they would bring is left out.", "As the Fermi level rises through the gap, the defect's charge goes from +1 to −1. (+1/−1) lies 2.58 eV above the valence-band top and 0.07 eV below the conduction-band bottom. It takes more than one electron at once, but there the charge 0 lies 0.03 eV higher by a hydrogen-like estimate, so near that a negative U isn't shown.", "Counting from the valence-band top, the study from r²SCAN's energies, in the same gap, has (+1/−1) at 2.59 eV.", "At a charge of +1, it has 3 Er at 2.73 to 2.79 Å and 1 Cu at 2.98 Å, where S had 1 Cu at 2.29 Å and 3 Er at 2.63 to 2.68 Å. At a charge of −1, it has 3 Er at 2.64 to 2.73 Å and 1 Cu at 3.17 Å, where S had 1 Cu at 2.29 Å and 3 Er at 2.63 to 2.68 Å, and lies 0.9 Å off the site.", "The level (+1/−1) lies so near the conduction-band bottom that the charge −1 may not be stable. HSE06 often makes so wide a gap too narrow, by a few tenths of an eV or, in the widest, by over 2 eV, so levels may lie further from one edge or both than is given, and one just inside the true gap may be missed."], "on_the_method": {"known_error": "Twenty donors' levels were 0.13 eV from measured ones on average, but the eight deeper than 0.1 eV were 0.3 off and the worst 1.2."}}, "run_times": {"this_property": ["Our DFT code, r²SCAN single point (16 atoms, 30 k-points): 10 s on 4 vCPUs (AMD EPYC).", "Our DFT code, HSE06 single point with band energies (16 atoms, 30 k-points, bands at 4 k-points): 2.3 min on 16 vCPUs (AMD EPYC).", "Our DFT code, r²SCAN single point with band energies (16 atoms, 64 k-points, bands at 4 k-points): 19 s on 4 vCPUs (AMD EPYC).", "Our DFT code, r²SCAN DFPT Γ-point phonons, permittivity and Born charges with their ground state (16 atoms, 48 k-points, 384-point k-mesh for the field's response in a reduced basis): 8.5 min on 16 vCPUs (AMD EPYC).", "pydefect, finite-size charge corrections, 29 runs: 1 to 3 s each on 4 vCPUs (AMD EPYC), summing to 57 s.", "Its runs, timed or not, include those on the perfect crystal, and the semilocal search for the defect's structures."]}}